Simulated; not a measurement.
{"formula": "Sr6Ta2O11", "space_group": "P1", "property": "electric field gradients and quadrupole couplings", "method": {"name": "r²SCAN", "program": "dft", "known_error": "In our tests on 74 crystals, 83 quadrupole couplings of various elements lay typically 10% from the measured ones, and within 25% four times in five, though small ones can be far off."}, "notes": ["The gradients are for atoms at rest. Vzz is the tensor's principal value of largest size. A coupling is the size of eQVzz/h, for the isotope's tabulated quadrupole moment Q (Stone, IAEA, INDC(NDS)-0833, 2021). A site's number counts its element's sites in the structure's order.", "Spin–orbit coupling is left out, which can move the gradients at and beside Ta. In our tests it moved some heavy elements' by next to nothing, and Bi's in Bi₂Se₃ by over half.", "The remaining notes are on the crystal's structure and ground state.", "In a wide-gap oxide of Ti, V, Nb, Ta, Mo or W, the gap in r²SCAN is typically 0 to 15% below the measured edge of absorption, by our tests."], "caution": "Some of these results are doubtful; see the notes after them.", "structure": {"cell": {"a": 5.954, "b": 5.966, "c": 19.298, "alpha": 81.73, "beta": 82.44, "gamma": 60.07}, "sites": [["Sr", "1a", 0, 0, 0], ["Sr", "1a", 0.0256, 0.0806, 0.8167], ["Sr", "1a", 0.1771, 0.2619, 0.4031], ["Sr", "1a", 0.227, 0.3584, 0.2198], ["Sr", "1a", 0.3083, 0.3153, 0.031], ["Sr", "1a", 0.3883, 0.4431, 0.6894], ["Sr", "1a", 0.4731, 0.588, 0.5004], ["Sr", "1a", 0.5251, 0.634, 0.318], ["Sr", "1a", 0.6629, 0.7177, 0.9021], ["Sr", "1a", 0.6915, 0.7953, 0.7196], ["Sr", "1a", 0.8275, 0.8898, 0.53], ["Sr", "1a", 0.8763, 0.0434, 0.1891], ["Ta", "1a", 0.0281, 0.2448, 0.6099], ["Ta", "1a", 0.3413, 0.3997, 0.8602], ["Ta", "1a", 0.6735, 0.6795, 0.1099], ["Ta", "1a", 0.8482, 0.9567, 0.3596], ["O", "1a", 0.004, 0.6796, 0.1099], ["O", "1a", 0.0535, 0.5185, 0.796], ["O", "1a", 0.0815, 0.0699, 0.2971], ["O", "1a", 0.0965, 0.6712, 0.9241], ["O", "1a", 0.1481, 0.7036, 0.4169], ["O", "1a", 0.1602, 0.061, 0.5296], ["O", "1a", 0.1858, 0.4721, 0.5815], ["O", "1a", 0.2167, 0.1076, 0.6906], ["O", "1a", 0.2324, 0.1551, 0.9129], ["O", "1a", 0.4445, 0.6447, 0.8031], ["O", "1a", 0.4839, 0.8052, 0.0295], ["O", "1a", 0.5164, 0.0378, 0.1381], ["O", "1a", 0.5402, 0.5542, 0.1903], ["O", "1a", 0.5434, 0.2004, 0.3057], ["O", "1a", 0.5893, 0.1205, 0.7991], ["O", "1a", 0.6265, 0.2902, 0.925], ["O", "1a", 0.6256, 0.8415, 0.4226], ["O", "1a", 0.6985, 0.5753, 0.6103], ["O", "1a", 0.7523, 0.239, 0.4221], ["O", "1a", 0.8009, 0.0872, 0.6374], ["O", "1a", 0.8986, 0.3212, 0.0817], ["O", "1a", 0.9287, 0.6892, 0.2947]], "relaxed_in": "r²SCAN", "starting_structure": "a guess, made by putting other elements into another crystal's structure, and relaxing or resizing it with learned potentials"}, "values": {"sites": {"Sr1": {"Vzz_1e21_V_per_m2": 7.7, "asymmetry": 0.94, "isotope": "87Sr", "quadrupole_coupling_size_MHz": 56.8, "highest_NQR_line_MHz": 8.76}, "Sr2": {"Vzz_1e21_V_per_m2": -3.22, "asymmetry": 0.82, "isotope": "87Sr", "quadrupole_coupling_size_MHz": 23.7, "highest_NQR_line_MHz": 3.73}, "Sr3": {"Vzz_1e21_V_per_m2": -4.98, "asymmetry": 0.48, "isotope": "87Sr", "quadrupole_coupling_size_MHz": 36.8, "highest_NQR_line_MHz": 6.01}, "Sr4": {"Vzz_1e21_V_per_m2": 8.06, "asymmetry": 0.88, "isotope": "87Sr", "quadrupole_coupling_size_MHz": 59.4, "highest_NQR_line_MHz": 9.26}, "Sr5": {"Vzz_1e21_V_per_m2": -9.31, "asymmetry": 0.88, "isotope": "87Sr", "quadrupole_coupling_size_MHz": 68.7, "highest_NQR_line_MHz": 10.7}, "Sr6": {"Vzz_1e21_V_per_m2": -9.42, "asymmetry": 0.7, "isotope": "87Sr", "quadrupole_coupling_size_MHz": 69.5, "highest_NQR_line_MHz": 11.1}, "Sr7": {"Vzz_1e21_V_per_m2": -6.9, "asymmetry": 0.98, "isotope": "87Sr", "quadrupole_coupling_size_MHz": 50.9, "highest_NQR_line_MHz": 7.78}, "Sr8": {"Vzz_1e21_V_per_m2": 2.57, "asymmetry": 0.32, "isotope": "87Sr", "quadrupole_coupling_size_MHz": 18.9, "highest_NQR_line_MHz": 3.13}, "Sr9": {"Vzz_1e21_V_per_m2": 2.93, "asymmetry": 0.3, "isotope": "87Sr", "quadrupole_coupling_size_MHz": 21.6, "highest_NQR_line_MHz": 3.58}, "Sr10": {"Vzz_1e21_V_per_m2": -6.22, "asymmetry": 0.95, "isotope": "87Sr", "quadrupole_coupling_size_MHz": 45.9, "highest_NQR_line_MHz": 7.06}, "Sr11": {"Vzz_1e21_V_per_m2": -9.02, "asymmetry": 0.93, "isotope": "87Sr", "quadrupole_coupling_size_MHz": 66.5, "highest_NQR_line_MHz": 10.3}, "Sr12": {"Vzz_1e21_V_per_m2": -8.85, "asymmetry": 0.91, "isotope": "87Sr", "quadrupole_coupling_size_MHz": 65.3, "highest_NQR_line_MHz": 10.1}, "Ta1": {"Vzz_1e21_V_per_m2": -23.4, "asymmetry": 0.22, "isotope": "181Ta", "quadrupole_coupling_size_MHz": 1796, "highest_NQR_line_MHz": 383}, "Ta2": {"Vzz_1e21_V_per_m2": 6.59, "asymmetry": 1.0, "isotope": "181Ta", "quadrupole_coupling_size_MHz": 505, "highest_NQR_line_MHz": 96.6}, "Ta3": {"Vzz_1e21_V_per_m2": -22.5, "asymmetry": 0.14, "isotope": "181Ta", "quadrupole_coupling_size_MHz": 1724, "highest_NQR_line_MHz": 369}, "Ta4": {"Vzz_1e21_V_per_m2": -3.55, "asymmetry": 0.34, "isotope": "181Ta", "quadrupole_coupling_size_MHz": 272, "highest_NQR_line_MHz": 57.6}, "O1": {"Vzz_1e21_V_per_m2": -3.79, "asymmetry": 0.2, "Vzz_axis": "at 90° to its shortest bond (to Ta)", "isotope": "17O", "quadrupole_coupling_size_MHz": 2.35, "highest_NQR_line_MHz": 0.698}, "O2": {"Vzz_1e21_V_per_m2": -0.29, "asymmetry": 0.51, "Vzz_axis": "at 63° to its shortest bond (to Ta)", "isotope": "17O", "quadrupole_coupling_size_MHz": 0.178, "highest_NQR_line_MHz": 0.051}, "O3": {"Vzz_1e21_V_per_m2": 0.56, "asymmetry": 0.98, "isotope": "17O", "quadrupole_coupling_size_MHz": 0.344, "highest_NQR_line_MHz": 0.091}, "O4": {"Vzz_1e21_V_per_m2": -1.26, "asymmetry": 0.8, "Vzz_axis": "at 43° to its shortest bond (to Ta)", "isotope": "17O", "quadrupole_coupling_size_MHz": 0.783, "highest_NQR_line_MHz": 0.214}, "O5": {"Vzz_1e21_V_per_m2": -0.8, "asymmetry": 0.84, "Vzz_axis": "at 25° to its shortest bond (to Ta)", "isotope": "17O", "quadrupole_coupling_size_MHz": 0.498, "highest_NQR_line_MHz": 0.135}, "O6": {"Vzz_1e21_V_per_m2": -1.29, "asymmetry": 0.51, "Vzz_axis": "at 73° to its shortest bond (to Ta)", "isotope": "17O", "quadrupole_coupling_size_MHz": 0.799, "highest_NQR_line_MHz": 0.229}, "O7": {"Vzz_1e21_V_per_m2": 1.02, "asymmetry": 0.65, "Vzz_axis": "at 76° to its shortest bond (to Ta)", "isotope": "17O", "quadrupole_coupling_size_MHz": 0.633, "highest_NQR_line_MHz": 0.177}, "O8": {"Vzz_1e21_V_per_m2": -1.2, "asymmetry": 0.47, "Vzz_axis": "at 73° to its shortest bond (to Ta)", "isotope": "17O", "quadrupole_coupling_size_MHz": 0.745, "highest_NQR_line_MHz": 0.215}, "O9": {"Vzz_1e21_V_per_m2": 1.02, "asymmetry": 0.81, "Vzz_axis": "at 74° to its shortest bond (to Ta)", "isotope": "17O", "quadrupole_coupling_size_MHz": 0.634, "highest_NQR_line_MHz": 0.173}, "O10": {"Vzz_1e21_V_per_m2": 1.29, "asymmetry": 0.7, "Vzz_axis": "at 82° to its shortest bond (to Ta)", "isotope": "17O", "quadrupole_coupling_size_MHz": 0.8, "highest_NQR_line_MHz": 0.222}, "O11": {"Vzz_1e21_V_per_m2": 1.52, "asymmetry": 0.62, "Vzz_axis": "at 74° to its shortest bond (to Ta)", "isotope": "17O", "quadrupole_coupling_size_MHz": 0.943, "highest_NQR_line_MHz": 0.266}, "O12": {"Vzz_1e21_V_per_m2": 1.07, "asymmetry": 0.68, "Vzz_axis": "at 79° to its shortest bond (to Ta)", "isotope": "17O", "quadrupole_coupling_size_MHz": 0.663, "highest_NQR_line_MHz": 0.185}, "O13": {"Vzz_1e21_V_per_m2": 1.54, "asymmetry": 0.62, "Vzz_axis": "at 74° to its shortest bond (to Ta)", "isotope": "17O", "quadrupole_coupling_size_MHz": 0.951, "highest_NQR_line_MHz": 0.268}, "O14": {"Vzz_1e21_V_per_m2": 1.01, "asymmetry": 0.58, "Vzz_axis": "at 69° to its shortest bond (to Ta)", "isotope": "17O", "quadrupole_coupling_size_MHz": 0.626, "highest_NQR_line_MHz": 0.177}, "O15": {"Vzz_1e21_V_per_m2": 0.85, "asymmetry": 0.78, "Vzz_axis": "at 86° to its shortest bond (to Ta)", "isotope": "17O", "quadrupole_coupling_size_MHz": 0.528, "highest_NQR_line_MHz": 0.145}, "O16": {"Vzz_1e21_V_per_m2": -0.45, "asymmetry": 0.84, "Vzz_axis": "at 75° to its shortest bond (to Ta)", "isotope": "17O", "quadrupole_coupling_size_MHz": 0.28, "highest_NQR_line_MHz": 0.076}, "O17": {"Vzz_1e21_V_per_m2": -0.99, "asymmetry": 0.97, "Vzz_axis": "at 13° to its shortest bond (to Ta)", "isotope": "17O", "quadrupole_coupling_size_MHz": 0.615, "highest_NQR_line_MHz": 0.163}, "O18": {"Vzz_1e21_V_per_m2": -4.08, "asymmetry": 0.06, "Vzz_axis": "at 90° to its shortest bond (to Ta)", "isotope": "17O", "quadrupole_coupling_size_MHz": 2.53, "highest_NQR_line_MHz": 0.758}, "O19": {"Vzz_1e21_V_per_m2": 0.7, "asymmetry": 0.76, "Vzz_axis": "at 85° to its shortest bond (to Ta)", "isotope": "17O", "quadrupole_coupling_size_MHz": 0.433, "highest_NQR_line_MHz": 0.119}, "O20": {"Vzz_1e21_V_per_m2": 1.0, "asymmetry": 0.77, "Vzz_axis": "at 81° to its shortest bond (to Ta)", "isotope": "17O", "quadrupole_coupling_size_MHz": 0.617, "highest_NQR_line_MHz": 0.17}, "O21": {"Vzz_1e21_V_per_m2": 1.12, "asymmetry": 0.65, "Vzz_axis": "at 80° to its shortest bond (to Ta)", "isotope": "17O", "quadrupole_coupling_size_MHz": 0.696, "highest_NQR_line_MHz": 0.195}, "O22": {"Vzz_1e21_V_per_m2": -1.19, "asymmetry": 0.47, "Vzz_axis": "at 43° to its shortest bond (to Ta)", "isotope": "17O", "quadrupole_coupling_size_MHz": 0.737, "highest_NQR_line_MHz": 0.213}}}, "ground_state": {"method": "r²SCAN", "program": "dft", "energy_above_hull_meV_per_atom": 0, "magnetic_order": "none"}, "notes_on_the_results": {"notes": ["By Löwdin's projections, O1's p orbital along the axis of Vzz holds 1.71 electrons, and the two across it 1.63 each on average; O13's p orbital along the axis of Vzz holds 1.65 electrons, and the two across it 1.64 each on average; O18's p orbital along the axis of Vzz holds 1.71 electrons, and the two across it 1.63 each on average. These counts move charge from anions to cations, so they compare only between sites with like neighbours, and to about 0.03 electron. In our tests an imbalance of under 0.2 electron followed the gradient poorly.", "Where the asymmetry is near 1, Vzz's sign and axis say little."]}, "run_times": {"this_property": ["r²SCAN single point with electric field gradients (38 atoms, 84 k-points): 34 s on 16 vCPUs (AMD EPYC).", "r²SCAN single point (38 atoms, 84 k-points): 66 s on 16 vCPUs (AMD EPYC).", "Together these used 27 vCPU-minutes."]}}